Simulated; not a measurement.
{"formula": "MgInSn", "space_group": "P2/m", "property": "Bader charges", "method": {"name": "r²SCAN, with Bader's analysis of the density", "program": "our DFT code", "known_error": "In our tests on over 100 crystals, our DFT code's and VASP's mean charges of an element differed by 0.01 e in the median, and by about 0.3 e at most, in perchlorates, where our DFT code's match a calculation with all the electrons."}, "notes": ["A Bader charge is not an oxidation state: in a salt it's usually smaller, and in an alloy it also counts how the atoms share the space.", "Our own script averages the atoms' charges, and gives any maximum of the density on a bond between two like atoms of a non-metal or metalloid to those atoms.", "Electrons between the atoms, as in an electride, count as an atom's unless the density has a maximum there.", "The values leave out spin–orbit coupling.", "The remaining notes are on the crystal's structure and ground state.", "r²SCAN puts grey tin, the reference for Sn, about 0.1 eV per atom too far below white tin, the metal (against the real difference in Mehl et al., arXiv:2010.07168). So a metal's formation energy can be about 0.1 eV too high for each Sn atom, as our fit to measured intermetallics also finds, with a wide scatter. That changes its energy above the hull only where elemental Sn is a competing phase."], "caution": "The crystal's structure or ground state is in some doubt; see the notes after the results.", "values": {"mean_charges_e": {"Mg": 1.44, "In": -0.55, "Sn": -0.89}, "mean_basin_volumes_Å3": {"Mg": 8.2, "In": 29.8, "Sn": 35.5}}, "structure": {"cell": {"a": 5.861, "b": 3.133, "c": 8.524, "beta": 109.95}, "sites": [["Mg", "2m", 0.1632, 0, 0.2954], ["In", "2n", 0.2512, 0.5, 0.9953], ["Sn", "2n", 0.3025, 0.5, 0.6281]], "relaxed_in": "r²SCAN", "starting_structure": "a calculated one from the Alexandria database"}, "ground_state": {"method": "r²SCAN", "program": "our DFT code", "energy_above_hull_meV_per_atom": 99, "magnetic_order": "none"}, "notes_on_the_results": {"notes": ["The remaining notes are on the crystal's structure and ground state.", "The crystal's relaxation began in space group P-1 with 6 atoms in the primitive cell, and ended within 0.03 Å of the higher symmetry of space group P2/m.", "Another structure of this formula, one from Alexandria in space group P-62m, lies 33 meV per atom below the crystal."]}, "run_times": {"this_property": ["Our DFT code, r²SCAN single point with Bader charges (6 atoms, 640 k-points): 14 s on 16 vCPUs (AMD EPYC)."]}}